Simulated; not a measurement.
{"formula": "CePdZn", "space_group": "P-62m", "property": "orbital make-up of the electronic states", "method": {"name": "r²SCAN, with Löwdin's projections of the states", "program": "our DFT code", "known_error": "In our tests on 61 crystals, our DFT code and VASP agreed within 0.05 eV on a centre and 1 point on a share nine times in ten, but another choice of orbitals often changes a share by 10 to 60% of itself, and typically moves a centre by 0.1 eV, or by 0.3 for an early metal's d and 0.7 for a metal's p."}, "notes": ["Our DFT code projects the states on free atoms' orbitals, made orthogonal by Löwdin's method, and our own script averages over energy, so counts and shares are approximate.", "A shell's centre is the mean energy of the middle 80% of its filled states, over all its element's atoms, and its marks are the means around their 10% and 90% points. Its count includes its share of the bonds, so a formally empty shell has one too.", "In our tests against measurement (in arXiv:1505.05245 and arXiv:2007.11150), r²SCAN put the d states of Zn and Cd 1.6 to 3.2 eV too high.", "Energies are from the Fermi level, and states are counted down to −12 eV, or −17 for Ce 5d and Zn 3d. A shell may have gaps between its marks, so its centre is a mean and needn't be a level. Weight in a distant band can pull a mark far out, and the centre too.", "Densities of states are of both spins, and are converged to about 5%, except beside narrow peaks and in dips. Those at the Fermi level are averaged over about 0.1 eV, so beside a steep edge they take in its tail.", "The rest of the states lies in shells that aren't named, such as most elements' outer s, or in no orbital, as between the atoms. Most metals' empty p shells aren't projected on, so their neighbours' counts and shares take in part of that weight.", "The d shell of Ce is wide enough to take in part of the neighbours' states, so its weight in the filled states and at the Fermi level can be too high.", "These states are calculated without spin–orbit coupling, which would split Ce 4f.", "The remaining notes are on the crystal's structure and ground state.", "A real form can lie above another if it is made at high pressure or temperature. DFT can also misrank two forms, as r²SCAN puts rutile above anatase, and hcp Co above bcc.", "r²SCAN leaves the 4f electron of trivalent Ce at the Fermi level, which can make an insulator a metal. A partly filled 4f shell has several states in r²SCAN, and a calculation can end in one that is up to 0.1 eV per atom above the lowest.", "r²SCAN can give a metal moments that are too large, or that the real one lacks, and can choose the wrong order."], "caution": "The crystal's structure or ground state is in some doubt; see the notes after the results.", "structure": {"cell": {"a": 7.375, "c": 4.006}, "sites": [["Ce", "3f", 0.4124, 0, 0], ["Pd", "1a", 0, 0, 0], ["Pd", "2d", "1/3", "2/3", 0.5], ["Zn", "3g", 0.7641, 0, 0.5]], "relaxed_in": "r²SCAN", "starting_structure": "a calculated one from the Materials Project"}, "values": {"filled_shells": {"Ce 5d": {"electrons_per_atom": 2.4, "centre_eV": -2.26, "lower_mark_eV": -5.0, "upper_mark_eV": -0.2}, "Ce 4f": {"electrons_per_atom": 1.2, "centre_eV": -0.29, "lower_mark_eV": -2.0, "upper_mark_eV": -0.1}, "Pd 4d": {"electrons_per_atom": 9.3, "centre_eV": -3.52, "lower_mark_eV": -4.4, "upper_mark_eV": -2.7}, "Zn 3d": {"electrons_per_atom": 10.0, "centre_eV": -7.21, "lower_mark_eV": -7.4, "upper_mark_eV": -7.1}}, "states_at_the_fermi_level_per_eV_per_atom": 1.0, "mean_states_per_eV_per_atom_in_ranges_from_the_fermi_level": {"−1.5 to 0 eV": 0.68, "−0.3 to 0 eV": 1.5, "0 to 0.3 eV": 0.87, "0 to 1.5 eV": 1.8}, "shares_at_the_fermi_level_percent": {"Ce 4f": 43, "Ce 5d": 32, "Pd 4d": 4, "the rest": 21}, "states_at_the_fermi_level_per_eV_per_atom_of_its_element": {"Ce 5d": 0.96, "Ce 4f": 1.29, "Pd 4d": 0.11, "Zn 3d": 0.008}}, "ground_state": {"method": "r²SCAN", "program": "our DFT code", "energy_above_hull_meV_per_atom": 14, "magnetic_order": "antiferromagnetic", "kind_of_order_is_decided_in_this_method": false}, "notes_on_the_results": {"notes": ["Within 1.5 eV of the Fermi level the density of states, per eV and atom and averaged over about 0.1 eV, is highest (5.57) at the upper end of that range. Within 1.5 eV of the Fermi level it is lowest (0.23) at −0.90 eV.", "The remaining notes are on the crystal's structure and ground state.", "The crystal lies 14 meV per atom above another structure of this formula, one from the Materials Project in space group Pnma.", "The magnetic order is undecided, since the lowest states are too close to rank with confidence."]}, "run_times": {"this_property": ["Our DFT code, r²SCAN single point with density of states (18 atoms, 135 k-points, 864-point k-mesh for the density of states, spin-polarised): 38 min on 16 vCPUs (AMD EPYC)."]}}